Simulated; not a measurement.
{"formula": "NaAgZn2Cl6", "space_group": "C2/c", "property": "electric field gradients and quadrupole couplings", "method": {"name": "r²SCAN+rVV10", "program": "dft", "known_error": "In our tests on 74 crystals, 83 quadrupole couplings of various elements lay typically 10% from the measured ones, and within 25% four times in five, though small ones can be far off."}, "notes": ["The gradients are for atoms at rest. Vzz is the tensor's principal value of largest size. A coupling is the size of eQVzz/h, for the isotope's tabulated quadrupole moment Q (Stone, IAEA, INDC(NDS)-0833, 2021). A site's number counts its element's sites in the structure's order.", "The remaining notes are on the crystal's structure and ground state.", "r²SCAN+rVV10 puts Cu's and Ag's filled d levels too high, so such a compound's gap is typically 1 to 2 eV too narrow, and can close."], "structure": {"cell": {"a": 12.634, "b": 11.532, "c": 6.614, "beta": 101.06}, "sites": [["Na", "4e", 0, 0.2293, 0.25], ["Ag", "4e", 0, 0.5989, 0.25], ["Zn", "8f", 0.2, 0.0891, 0.789], ["Cl", "8f", 0.1194, 0.4155, 0.1382], ["Cl", "8f", 0.1326, 0.2483, 0.624], ["Cl", "8f", 0.1341, 0.0708, 0.0917]], "relaxed_in": "r²SCAN+rVV10", "starting_structure": "a calculated one from the Alexandria database"}, "values": {"sites": {"Na": {"Vzz_1e21_V_per_m2": -0.58, "asymmetry": 0.25, "isotope": "23Na", "quadrupole_coupling_size_MHz": 1.46, "highest_NQR_line_MHz": 0.737}, "Ag": {"Vzz_1e21_V_per_m2": 1.41, "asymmetry": 0.31}, "Zn": {"Vzz_1e21_V_per_m2": -3.33, "asymmetry": 0.71, "isotope": "67Zn", "quadrupole_coupling_size_MHz": 9.83, "highest_NQR_line_MHz": 2.73}, "Cl1": {"Vzz_1e21_V_per_m2": 11.1, "asymmetry": 0.27, "Vzz_axis": "towards a neighbouring Zn", "isotope": "35Cl", "quadrupole_coupling_size_MHz": 21.8, "highest_NQR_line_MHz": 11.1}, "Cl2": {"Vzz_1e21_V_per_m2": 12.4, "asymmetry": 0.31, "Vzz_axis": "towards a neighbouring Zn", "isotope": "35Cl", "quadrupole_coupling_size_MHz": 24.4, "highest_NQR_line_MHz": 12.4}, "Cl3": {"Vzz_1e21_V_per_m2": -11.6, "asymmetry": 0.78, "Vzz_axis": "at 89° to its shortest bond (to Zn)", "isotope": "35Cl", "quadrupole_coupling_size_MHz": 22.9, "highest_NQR_line_MHz": 12.6}}}, "ground_state": {"method": "r²SCAN+rVV10", "program": "dft", "energy_above_hull_meV_per_atom": 12, "magnetic_order": "none"}, "notes_on_the_results": {"notes": ["By Löwdin's projections, Cl1's p orbital along the axis of Vzz holds 1.80 electrons, and the two across it 1.94 each on average; Cl2's p orbital along the axis of Vzz holds 1.79 electrons, and the two across it 1.95 each on average; Cl3's p orbital along the axis of Vzz holds 1.98 electrons, and the two across it 1.85 each on average. These counts move charge from anions to cations, so they compare only between sites with like neighbours, and to about 0.03 electron. In our tests an imbalance of under 0.2 electron followed the gradient poorly."]}, "run_times": {"this_property": ["r²SCAN+rVV10 single point with electric field gradients (20 atoms, 90 k-points): 21 s on 16 vCPUs (Intel Xeon).", "r²SCAN+rVV10 single point (20 atoms, 90 k-points): 22 s on 16 vCPUs (Intel Xeon).", "Together these used 11 vCPU-minutes."]}}